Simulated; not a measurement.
{"formula": "CoRhPd", "space_group": "Cmcm", "property": "magnetic moments under pressure", "method": {"name": "r²SCAN, from cells of slightly less and more volume with the shape and atoms relaxed, at 0 K", "program": "dft", "known_error": "In our tests of r²SCAN on three strongly magnetic metals, the net moment's fall with pressure was within 12% of the measured one in two of them, but three times too small in YFe₂, and in 29 crystals whose d ln m/d ln V was 1 or more, another meta-GGA found no magnetic order in half, and typically differed by a factor of two in the rest."}, "notes": ["The remaining notes are on the crystal's structure and ground state.", "r²SCAN puts the magnetic metals Cr, Fe and Co too low in energy beside many of their compounds, so one that has been made can seem unstable, most of all where that element is among its competing phases.", "r²SCAN can give a metal moments that are too large, or that the real one lacks, and can choose the wrong order."], "caution": "The crystal's structure or ground state is in some doubt; see the notes after the results.", "structure": {"cell": {"a": 2.68, "b": 15.226, "c": 3.955}, "sites": [["Co", "4c", 0, 0.0401, 0.25], ["Rh", "4c", 0, 0.3946, 0.25], ["Pd", "4c", 0, 0.205, 0.25]], "relaxed_in": "r²SCAN", "starting_structure": "a calculated one from the Alexandria database"}, "values": {"log_moment_slope_with_log_volume": 0.49, "hydrostatic_bulk_modulus_GPa": 205}, "ground_state": {"method": "r²SCAN", "program": "dft", "energy_above_hull_meV_per_atom": 20, "magnetic_order": "ferromagnetic", "kind_of_order_is_decided_in_this_method": false}, "notes_on_the_results": {"notes": ["With 2% less and more volume (steps of 0.02 in ln V), and the shape and atoms relaxed, in the same magnetic order, the pressure changes by +4.32 and −3.89 GPa, which is a bulk modulus of 205 GPa. Each 1% of volume changes a by 0.35%, b by 0.38% and c by 0.26%.", "The integral of the spin density's size, which is 1.29 μB per atom, changes by −1.08% when squeezed and by +0.89% when stretched, so d ln m/d ln V is 0.49. The net moment changes by −0.033 and +0.026 μB per formula unit.", "The remaining notes are on the crystal's structure and ground state.", "The magnetic order is undecided, since the lowest states are too close to rank with confidence.", "The ground state leaves out spin–orbit coupling, which is strong on Rh, and can change or remove the moments, and with them the order and any gap."]}, "run_times": {"this_property": ["r²SCAN relaxation in a fixed cell, 6 runs (6 atoms, 1,188 k-points, spin-polarised): from 27 s (1 step) to 53 s (4 steps) on 16 vCPUs (Intel Xeon), summing to 3.8 min."]}}